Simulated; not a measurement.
{"formula": "MnF2", "space_group": "P4_2/mnm", "property": "the optical frequencies, with the atoms that move in each", "method": {"name": "lattice dynamics at Γ, starting from the crystal as relaxed in r²SCAN+U (U = 1.7 eV on Mn)", "program": "our DFT code", "run_in": "r²SCAN+U", "as_run": ["Our DFT code calculated the vibrations at Γ from displacements in r²SCAN+U, for the relaxed crystal, in its magnetic order."], "in_general": "The harmonic frequencies at the zone centre of the primitive cell are calculated in the ground state's own method and magnetic order, for a metal or an insulator. They leave out the longitudinal shift, anharmonicity and the rest of the zone, so they can't show that a crystal is stable. Against 15 or more crystals' measurements, r²SCAN's and HSE06's highest frequency was typically 2 or 3% off, more if soft. Our DFT code gives the force constants, or VASP the forces on displaced atoms, from which our own scripts take them. The scripts impose the crystal's symmetry and the acoustic sum rule, and find the modes."}, "notes": ["Our DFT code calculated the vibrations at Γ from displacements in r²SCAN+U, for the relaxed crystal, in its magnetic order."], "structure": {"cell": {"a": 4.887, "c": 3.319}, "sites": [["Mn", "2a", 0, 0, 0], ["F", "4f", 0.3051, 0.3051, 0]], "relaxed_in": "r²SCAN+U (U = 1.7 eV on Mn)", "starting_structure": "a measured one from the Crystallography Open Database"}, "values": {"lowest_optical_vibration_at_Γ_in_cm⁻¹": 51, "highest_vibration_at_Γ_without_the_longitudinal_shift_in_cm⁻¹": 475}, "notes_on_the_results": {"notes": ["Optical vibrations at Γ in cm⁻¹, each with the element that has the largest share of its kinetic energy: 51 (100% F), 118 (76% Mn), 152 (×2, 75% F), 218 (100% F), 238 (×2, 100% F), 255 (×2, 98% Mn), 286 (59% F), 324 (76% F), 334 (100% F), 358 (×2, 82% F), 475 (100% F). In a polar crystal these are the transverse frequencies.", "Each element's frequency in cm⁻¹, if one of its atoms moved in every primitive cell, all in step, with the other atoms held, as a root mean square over sites and directions: Mn 206 and F 271. That leaves out the forces between an atom and its own copies, the nearest 3.3 Å away, so an atom that moved alone could be far faster. The root mean square of all the frequencies at Γ, with the three acoustic ones as zero, is 251 cm⁻¹."]}, "run_times": {"this_calculation": ["Our DFT code, r²SCAN+U finite-difference Γ-point phonons with their ground state (6 atoms, 175 k-points, spin-polarised): 46 s on 16 vCPUs (Intel Xeon)."]}}